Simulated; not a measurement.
{"material": "AlN with Sc on 27.1% of the cation sites, as a (0001) film at 0% biaxial strain", "series": ["AlN with n Sc on cation sites, in a cell of 48 formula units, as a film at 0% strain: the number n changes", "AlN with 13 Sc on cation sites, in a cell of 48 formula units, as a film: the strain changes"], "method": "Plane-wave PAW DFT in our DFT code, with static nuclei, in a neutral periodic cell of 48 formula units, Al35Sc13N48. Structures were searched with the learned potential PET-MAD, which also proposed the steps, and relaxed on r²SCAN+rVV10's forces at the k-point (¼, ¼, ¼). Values in r²SCAN, PBEsol and LDA are each relaxed again in that functional, on its own lattice, and HSE06's are single points on the r²SCAN+rVV10 structures. Energies, gaps and charges are taken on four k-points that include Γ, after a search for lower electronic states, which also tries spin in the main method, and in the others if the gap is narrow. A gap is between the last filled and the first empty level there, a defect's included. The smooth cutoff is centred at 570 eV, or 510 eV in HSE06. The film is a bulk cell with no surfaces, whose plane is held at this strain from the same composition's stress-free wurtzite phase (positive is tensile). Its height is free. The cations are in one fixed quasi-random arrangement. Coordinations are Hoppe's effective ones, with their weighted bond lengths. The dopants' and vacancies' sites aren't searched again in the reversed state, so it can differ in energy. Uniform reversal is a climbing elastic band on which the columns of atoms along c are held in step. The atoms are otherwise free. A barrier is its top over the starting state. That top wasn't tested for a second unstable direction, so a lower way may lie beside it. The polarisation is half the charge that a reversal moves along c, by Berry phases. Those phases, and the images' and the reversed state's energies, are at (¼, ¼, ¼). The steepest slope is the field along c at which the band's own path would run downhill throughout. Nothing is relaxed in a field, so it only estimates the intrinsic coercive field. Real films switch by nuclei and moving walls, at lower fields. The free path holds no atoms, and its barrier depends on the cell's size. It was searched with PET-MAD, on which its way between the saddles rests. The other methods have only the saddle that is highest in the main one.", "known_errors": ["The checks against measurements give mean differences, for r²SCAN+rVV10 unless another method is named. Our marks were set beforehand. A value's is in brackets, and changes between compositions or stresses have to be within 50% of their size, with 80% going the right way.", "The polarisation, against the remanent one of AlScN, AlBN, AlYN, AlGdN, GaScN and ZnMgO films: 7% off on 15 values (mark 10%); the changes are 37% off; 6 of 6 go the right way. This met our marks.", "The steepest slope of a uniform reversal's energy against its polarisation, in stress-free cells, against alloy films' coercive fields: 4.0 times as large on 9 values (mark 50%). This missed our marks. In clamped AlScN it's 6 times. Films switch by nuclei and moving walls.", "That slope's relative changes, against those of coercive fields: the changes are 39% off; 12 of 14 go the right way. This met our marks.", "Barriers have no measured values. Other dopants weren't checked, nor the effects of vacancies.", "VASP's r²SCAN+rVV10 differs by 1% on 6 barriers (of 228 meV per formula unit on average).", "In undoped crystals, on 24 barriers (of 409 meV per formula unit on average), the differences from the RPA are 3% for r²SCAN+rVV10, 4% for r²SCAN, 8% for PBEsol, 4% for LDA and 2% for HSE06.", "The free path is searched twice, the second time harder, and the lower sound one is kept. ", "Our DFT code warns that the Berry phases' mesh is coarse, but 2×2×4 k-points changed 7 polarisations by 0.2% at most.", "Another quasi-random arrangement of the dopants changed 12 uniform barriers by 4% on average, and 19 meV per formula unit at most."], "starting_state": {"r²SCAN+rVV10": {"a_A": 3.229, "c_A": 5.007, "c_over_a": 1.551, "mean_u": 0.3911, "least_and_most_buckling_of_a_column_A": [0.34, 0.63], "volume_per_cation_site_A3": 22.6, "by_element": {"Al": {"coordination": 4.0, "bond_A": 1.903, "bader_charge_e": 2.5}, "Sc": {"coordination": 4.0, "bond_A": 2.071, "bader_charge_e": 1.88}, "N": {"coordination": 3.8, "bond_A": 1.933, "bader_charge_e": -2.33}}, "mean_stress_in_the_plane_GPa": 0.0}, "gap_eV": {"r²SCAN+rVV10": 3.92, "HSE06": 4.8}}, "uniform_reversal": {"by the layered hexagonal structure": {"motion": "Each buckled layer flattens, and buckles the other way.", "barrier_meV_per_formula_unit": {"r²SCAN+rVV10": 273.6, "r²SCAN": 283.3, "PBEsol": 231.1, "LDA": 226.5, "HSE06": 271.6}, "polarisation_uC_per_cm2": {"r²SCAN+rVV10": 116.1, "r²SCAN": 116.5, "PBEsol": 114.7, "LDA": 115.6}, "steepest_slope_as_a_field_there_and_back_MV_per_cm": {"r²SCAN+rVV10": [26.2, 25.8], "r²SCAN": [26.9, 26.5], "PBEsol": [22.8, 22.5], "LDA": [22.9, 22.6]}, "reversed_state's_energy_meV_per_formula_unit": {"r²SCAN+rVV10": 3.0, "r²SCAN": 3.0, "PBEsol": 2.6, "LDA": 2.7}, "r²SCAN+rVV10": {"anions'_mean_travel_against_the_cations_A": 1.091, "effective_charge_of_an_anion_over_that_travel_e": -3.0, "images": {"charge_switched_uC_per_cm2": [0.0, 7.5, 18.3, 32.9, 52.5, 80.9, 116.1, 149.9, 177.9, 198.2, 213.4, 224.6, 232.3], "energy_meV_per_formula_unit": [0.0, 12.6, 49.3, 103.0, 168.2, 239.4, 273.2, 241.9, 174.0, 108.1, 52.6, 15.5, 3.0], "largest_force_left_eV_per_A": 0.03}}, "top": {"r²SCAN+rVV10": {"a_A": 3.229, "c_A": 4.468, "c_over_a": 1.384, "mean_u": 0.5001, "least_and_most_buckling_of_a_column_A": [-0.01, 0.01], "volume_per_cation_site_A3": 20.17, "by_element": {"Al": {"coordination": 3.6, "bond_A": 1.851, "bader_charge_e": 2.52}, "Sc": {"coordination": 4.3, "bond_A": 2.034, "bader_charge_e": 1.85}, "N": {"coordination": 3.6, "bond_A": 1.889, "bader_charge_e": -2.34}}, "mean_stress_in_the_plane_GPa": -28.1}, "gap_eV": {"r²SCAN+rVV10": 1.98, "HSE06": 2.77}}}}, "lowest_free_path_found": {"search": "PET-MAD relaxed 10 paths, towards 1 reversed state. The one that was kept, by its r²SCAN+rVV10 top, began as the route by the layered hexagonal structure, taken by single columns. It has 21 high summits in PET-MAD, of which r²SCAN+rVV10 refined 1.", "barrier_meV_per_formula_unit": {"r²SCAN+rVV10": 74.7, "r²SCAN": 71.7, "PBEsol": 71.8, "LDA": 74.7, "HSE06": 70.9}, "r²SCAN+rVV10": {"barrier_eV_per_cell": 3.59, "barrier_over_the_lowest_uniform_one": 0.27, "columns_at_the_top": {"under a fifth of the way": 7, "on their way": 1, "over four fifths of the way": 16}}, "top": {"r²SCAN+rVV10": {"a_A": 3.229, "c_A": 5.059, "c_over_a": 1.567, "mean_u": 0.5411, "least_and_most_buckling_of_a_column_A": [-0.65, 0.61], "volume_per_cation_site_A3": 22.83, "by_element": {"Al": {"coordination": 3.9, "bond_A": 1.894, "bader_charge_e": 2.5}, "Sc": {"coordination": 4.0, "bond_A": 2.068, "bader_charge_e": 1.89}, "N": {"coordination": 3.8, "bond_A": 1.925, "bader_charge_e": -2.33}}, "mean_stress_in_the_plane_GPa": -1.7}, "gap_eV": {"r²SCAN+rVV10": 3.27, "HSE06": 4.12}}}, "changes": {"from": "AlN with Sc on 27.1% of the cation sites, stress-free", "the barrier to uniform reversal by the layered hexagonal structure, in meV per formula unit": {"r²SCAN+rVV10": 166.3, "r²SCAN": 166.6, "PBEsol": 154.8, "LDA": 156.0, "HSE06": 166.2, "methods_agree_on_the_sign": "yes"}, "the barrier on the lowest free path found, in meV per formula unit": {"r²SCAN+rVV10": 1.3, "r²SCAN": 0.9, "PBEsol": 1.8, "LDA": 2.4, "HSE06": 1.1, "methods_agree_on_the_sign": "too close to tell"}, "the polarisation that reverses by the layered hexagonal structure, in μC/cm²": {"r²SCAN+rVV10": 0.0, "r²SCAN": 0.0, "PBEsol": 0.0, "LDA": 0.0, "methods_agree_on_the_sign": "too close to tell"}}, "r²SCAN+rVV10_structure_at_the_top_by_the_layered_hexagonal_structure": {"cell_A": [[9.686, 0.0, 0.0], [0.0, 11.184, 0.0], [0.0, 0.0, 8.937]], "fractional_positions": {"Al": "0.9997 0.0138 0.9735; 0.1580 0.2545 0.9728; 0.9992 0.1661 0.2297; 0.1640 0.4128 0.2249; 0.9957 0.0028 0.4719; 0.1580 0.2505 0.4724; 0.9931 0.1688 0.7157; 0.1559 0.4165 0.7193; 0.0010 0.4947 0.9700; 0.0019 0.6690 0.2288; 0.1612 0.9221 0.2264; 0.9961 0.5013 0.4745; 0.1597 0.7526 0.4729; 0.9952 0.6653 0.7157; 0.1581 0.9194 0.7190; 0.3279 0.1702 0.2245; 0.4997 0.4084 0.2268; 0.5048 0.2461 0.4733; 0.3308 0.4944 0.9721; 0.5016 0.7413 0.9688; 0.5022 0.9205 0.2275; 0.5054 0.7500 0.4769; 0.5069 0.9145 0.7183; 0.8378 0.2527 0.9711; 0.6685 0.1628 0.2299; 0.6724 0.9987 0.4733; 0.8321 0.2494 0.4741; 0.6742 0.1630 0.7176; 0.8380 0.4158 0.7195; 0.6703 0.4986 0.9712; 0.8387 0.9213 0.2276; 0.6728 0.4993 0.4746; 0.8357 0.7529 0.4731; 0.6753 0.6686 0.7191; 0.8383 0.9190 0.7171", "Sc": "0.1613 0.7520 0.9723; 0.3324 0.9977 0.9741; 0.5028 0.2509 0.9775; 0.3337 0.9977 0.4718; 0.3254 0.1688 0.7218; 0.5083 0.4170 0.7213; 0.3312 0.6643 0.2234; 0.3303 0.4928 0.4716; 0.3315 0.6700 0.7210; 0.6706 0.9989 0.9726; 0.8376 0.4136 0.2243; 0.8353 0.7516 0.9708; 0.6681 0.6676 0.2262", "N": "0.0001 0.0051 0.2274; 0.1612 0.2491 0.2259; 0.9963 0.1661 0.4731; 0.1494 0.4111 0.4709; 0.9984 0.0063 0.7180; 0.1473 0.2566 0.7199; 0.9981 0.1740 0.9725; 0.1645 0.4161 0.9736; 0.0129 0.5081 0.2250; 0.1567 0.7598 0.2257; 0.9980 0.6655 0.4746; 0.1519 0.9145 0.4718; 0.9976 0.5020 0.7194; 0.1501 0.7572 0.7195; 0.9984 0.6519 0.9705; 0.1515 0.9268 0.9733; 0.3329 0.0026 0.2255; 0.5005 0.2431 0.2281; 0.3299 0.1802 0.4719; 0.5157 0.4093 0.4741; 0.3333 0.9858 0.7208; 0.5123 0.2399 0.7216; 0.3181 0.1749 0.9749; 0.5019 0.4268 0.9729; 0.3333 0.4818 0.2239; 0.4984 0.7614 0.2291; 0.3312 0.6773 0.4736; 0.5148 0.9125 0.4749; 0.3205 0.4913 0.7207; 0.5155 0.7517 0.7161; 0.3404 0.6579 0.9719; 0.5017 0.9001 0.9708; 0.6689 0.9986 0.2275; 0.8332 0.2376 0.2296; 0.6688 0.1630 0.4723; 0.8350 0.4153 0.4747; 0.6717 0.9990 0.7186; 0.8316 0.2517 0.7157; 0.6817 0.1726 0.9748; 0.8356 0.4153 0.9695; 0.6564 0.4916 0.2242; 0.8462 0.7588 0.2280; 0.6715 0.6651 0.4741; 0.8354 0.9175 0.4732; 0.6849 0.5076 0.7214; 0.8359 0.7545 0.7165; 0.6604 0.6593 0.9708; 0.8497 0.9253 0.9720"}}, "run_times": ["one route's r²SCAN+rVV10 relaxations and elastic bands in our DFT code, with starts and steps from PET-MAD (96 atoms): 673 s on 4 vCPUs (AMD EPYC).", "a search for paths with PET-MAD, and its r²SCAN+rVV10 saddles in our DFT code, 2 runs (96 atoms): 2,779 to 5,629 s each on 16 vCPUs (AMD EPYC).", "r²SCAN+rVV10 single points in our DFT code, with a search for lower electronic states and Bader charges (96 atoms): 259 s on 16 vCPUs (AMD EPYC).", "the phases, bands and saddle relaxed again in r²SCAN, in our DFT code, with steps from PET-MAD (96 atoms): 535 s on 8 vCPUs (AMD EPYC).", "r²SCAN single points in our DFT code, with a search for lower electronic states (96 atoms): 160 s on 16 vCPUs (AMD EPYC).", "the phases, bands and saddle relaxed again in PBEsol, in our DFT code, with steps from PET-MAD (96 atoms): 392 s on 8 vCPUs (AMD EPYC).", "PBEsol single points in our DFT code, with a search for lower electronic states (96 atoms): 33 s on 16 vCPUs (AMD EPYC).", "the phases, bands and saddle relaxed again in LDA, in our DFT code, with steps from PET-MAD (96 atoms): 417 s on 8 vCPUs (AMD EPYC).", "LDA single points in our DFT code, with a search for lower electronic states (96 atoms): 37 s on 16 vCPUs (AMD EPYC).", "HSE06 single points in our DFT code, with a search for lower electronic states (96 atoms): 28 s on one H100.", "r²SCAN+rVV10 single points in our DFT code, with a search for lower electronic states and Berry phases (96 atoms): 316 s on 8 vCPUs (AMD EPYC).", "r²SCAN single points in our DFT code, with a search for lower electronic states and Berry phases (96 atoms): 278 s on 16 vCPUs (AMD EPYC).", "PBEsol single points in our DFT code, with a search for lower electronic states and Berry phases (96 atoms): 73 s on 16 vCPUs (AMD EPYC).", "LDA single points in our DFT code, with a search for lower electronic states and Berry phases (96 atoms): 58 s on 16 vCPUs (AMD EPYC)."]}